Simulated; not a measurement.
{"formula": "Y2Pd3PtGa4", "space_group": "P-4m2", "property": "Bader charges", "method": {"name": "r²SCAN, with Bader's analysis of the density", "program": "our DFT code", "known_error": "In our tests on over 100 crystals, our DFT code's and VASP's mean charges of an element differed by 0.01 e in the median, and by about 0.3 e at most, in perchlorates, where our DFT code's match a calculation with all the electrons."}, "notes": ["Sites are numbered by element in the order of the structure's list, and are given only where an element's atoms differ by 0.05 e or more.", "A Bader charge is not an oxidation state: in a salt it's usually smaller, and in an alloy it also counts how the atoms share the space.", "Our own script averages the atoms' charges, and gives any maximum of the density on a bond between two like atoms of a non-metal or metalloid to those atoms.", "Electrons between the atoms, as in an electride, count as an atom's unless the density has a maximum there.", "The values leave out spin–orbit coupling."], "values": {"mean_charges_e": {"Y": 1.81, "Pd": -1.07, "Pt": -1.14, "Ga": 0.19}, "charges_of_unlike_sites_e": {"Pd1": -0.6, "Pd2": -1.31, "Ga1": 0.16, "Ga2": 0.16, "Ga3": 0.21}, "mean_basin_volumes_Å3": {"Y": 15.9, "Pd": 21.7, "Pt": 23.3, "Ga": 15.5}}, "structure": {"cell": {"a": 4.124, "c": 10.717}, "sites": [["Y", "2g", 0, 0.5, 0.2549], ["Pd", "1a", 0, 0, 0], ["Pd", "2g", 0, 0.5, 0.6384], ["Pt", "1b", 0.5, 0.5, 0], ["Ga", "1c", 0.5, 0.5, 0.5], ["Ga", "1d", 0, 0, 0.5], ["Ga", "2g", 0, 0.5, 0.8662]], "relaxed_in": "r²SCAN", "starting_structure": "a calculated one from the Alexandria database"}, "ground_state": {"method": "r²SCAN", "program": "our DFT code", "energy_above_hull_meV_per_atom": 42, "magnetic_order": "none"}, "run_times": {"this_property": ["Our DFT code, r²SCAN single point with Bader charges (10 atoms, 486 k-points): 48 s on 4 vCPUs (AMD EPYC)."]}}